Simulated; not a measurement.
{"formula": "Nb5Ru6Ga", "space_group": "C2/m", "property": "optical response and colour of a metal", "method": {"name": "r²SCAN", "program": "dft", "known_error": "In our tests on 21 metals, its reflectance near 633 nm missed the measured one by 4 percentage points in the median, but by 19 to 28 in copper, TiN and AuAl₂, and in an earlier test by 38 in VN."}, "notes": ["The spectrum is that of independent particles, without local fields or spin–orbit coupling. The free electrons' damping isn't calculated, but taken as 0.1 eV. The transitions between bands are smeared by 0.1 eV, and their lifetimes, which would smooth peaks and dips, are left out.", "A reflectance is a flat surface's at normal incidence, and the colour is that of its mirror reflection in daylight. They and ε are means over polarisations. The film is free-standing and has that mean ε, and the sunlight is AM1.5G. The sphere is far smaller than the wavelength, and a value for a range is a mean over photon energy.", "The lowest plasmon is taken as the first energy at which ε₁ rises through zero with an ε₂ under 2, or under 5 if that zero is sharp. The strongest peak of energy loss can lie far higher. Over 8 eV ε₁ often grazes zero, so the plasmon can be many eV wide, and another zero could have counted. Its energy hasn't been tested against measurement."], "values": {"unscreened_plasma_energy_of_free_electrons_eV": 3.61, "least_unscreened_plasma_energy_over_polarisations_eV": 2.63, "polarisation_of_plasmon_and_onset": "in the direction in which the crystal conducts best", "lowest_plasmon_eV": 22.78, "interband_onset_eV": null, "reflectance_percent": {"450 nm": 59, "550 nm": 58, "633 nm": 58, "650 nm": 58}, "permittivity_at_633_nm": {"ε1": 11, "ε2": 33}, "interband_ε2": {"0.5 eV": 60, "0.75 eV": 34, "1 eV": 34, "1.25 eV": 36, "1.5 eV": 34, "2 eV": 32, "3 eV": 29, "5 eV": 14}, "colour_CIELAB": {"L*": 81, "a*": 0, "b*": -1, "C*": 1}, "sunlight_absorbed_by_an_opaque_piece_percent": 40, "daylight_through_a_10_nm_film_percent": 13, "width_of_hyperbolic_range_eV": 0.0, "absorption_of_a_small_sphere_in_water_um2_per_um3": {"400 to 700 nm": 7.6, "700 to 1350 nm": 3.3}, "mean_interband_ε2_from_800_to_2500_nm": 37}, "structure": {"cell": {"a": 14.095, "b": 6.095, "c": 4.449, "beta": 104.96}, "sites": [["Nb", "2a", 0, 0, 0], ["Nb", "4i", 0.1731, 0, 0.6491], ["Nb", "4i", 0.3351, 0, 0.3519], ["Ru", "4h", 0, 0.2486, 0.5], ["Ru", "8j", 0.1582, 0.2505, 0.1333], ["Ga", "2b", 0, 0.5, 0]], "relaxed_in": "r²SCAN", "starting_structure": "a calculated one from the Alexandria database"}, "ground_state": {"method": "r²SCAN", "program": "dft", "energy_above_hull_meV_per_atom": 60, "magnetic_order": "none"}, "notes_on_the_results": {"notes": ["The free electrons' plasma energy is 3.61 eV (4.0 perpendicular to the ab plane, 4.0 along b and 2.6 along a). The plasmon is given for light polarised in the direction in which the crystal conducts best. That polarisation's ε₁ first rises through zero at 0.97 eV, but with an ε₂ of 38 that is too damped to count as a plasmon. The lowest zero that is sharp, or has little loss, is the plasmon at 22.78 eV.", "For light polarised in the direction in which the crystal conducts best, the ε₂ of the transitions between bands is already over 1 at 0.3 eV, the lowest energy that is looked at, so no onset is given. A clear window, in which it stays under 1 just above the plasmon, is looked for only where the plasmon lies under 5 eV.", "At 633 nm, depending on the polarisation, the reflectance runs from 54 to 60%, a contrast of 5 points by the unrounded values.", "The absorption of a small sphere of it in water has no strong, clear peak between 0.5 and 5 eV, but rises to 33 μm² per μm³ by 5 eV. The sphere's plasmon needs ε₁ near −3.5 and a small ε₂.", "From 2.89 eV to 3.79 eV, ε₁ is negative for one polarisation and positive for another, and that is the widest of several such stretches. But to count as hyperbolic it has to be larger in size than ε₂ in both, and no such range is 0.05 eV wide. Within that stretch it comes nearest at 3.15 eV, where ε is −2.6 + 29i at 5° from a and 2.6 + 28i nearly perpendicular to the ab plane."]}, "run_times": {"this_property": ["r²SCAN single point with independent-particle optics (12 atoms, 360 k-points, 180-point k-mesh for the optics, 200 bands, k·p interpolation between the k-points): 45 s on 16 vCPUs (AMD EPYC)."]}}